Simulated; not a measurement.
{"formula": "La3P2Te", "space_group": "P-3m1", "property": "surface energy and work function", "of": {"face": "(1 0 -1 2)", "termination": "La, with LaP2Te at 0.18 Å beneath it as cut"}, "method": {"name": "r²SCAN+rVV10 on a slab", "program": "dft", "known_error": "In our r²SCAN tests, work functions were 0.2 eV too low on average and up to 0.7 (37 faces of 16 crystals), and five elements' mean surface energies within 21% of measurement; compounds' are untested."}, "notes": ["The surface stress is rough: in our test on one face of a metal, it went from 0.8 to 1.9 N/m with the mesh and the thickness.", "The cut breaks 7.0 La–P (2.95 to 3.05 Å) and 3.5 La–Te (3.29 Å) bonds per nm², for the two new faces together.", "The slab is bare and stoichiometric. A learned potential (PET-OMat) chose its cut and starting positions, from which r²SCAN+rVV10 relaxed it. A reconstruction may have been missed, and no other thickness was tried.", "The values leave out spin–orbit coupling."], "structure": {"cell": {"a": 4.333, "c": 10.893}, "sites": [["La", "1a", 0, 0, 0], ["La", "2d", "1/3", "2/3", 0.3038], ["P", "2d", "1/3", "2/3", 0.8395], ["Te", "1b", 0, 0, 0.5]], "relaxed_in": "r²SCAN+rVV10", "starting_structure": "a calculated one from the Open Quantum Materials Database", "slab": {"atoms": 30, "thickness_A": 15.5, "surface_cell": {"a": 4.33, "b": 13.23, "gamma": 90.0}}}, "values": {"surface_energy_J_per_m2": 0.77, "work_function_eV": 2.89, "tensile_surface_stress_averaged_over_directions_N_per_m": 1.0, "outer_atoms_move_out_from_slab_middle_A": {"La": -0.14}}, "ground_state": {"method": "r²SCAN+rVV10", "program": "dft", "energy_above_hull_meV_per_atom": 0, "magnetic_order": "none"}, "run_times": {"this_property": ["The learned potential PET-OMat, first guess at the structure, which DFT may not use (6 atoms): 9 s on 4 vCPUs (AMD EPYC).", "The learned potential PET-OMat, screening and relaxations of candidate slabs, 3 runs (at most 112 atoms): from 17 s (1 face) to 97 s (13 faces) on 16 vCPUs, summing to 2.5 min.", "r²SCAN+rVV10 relaxation in a fixed cell, 4 runs (cell with vacuum): from 13 s (12 atoms, 45 k-points, 4 steps) to 87 s (48 atoms, 20 k-points, 5 steps) on 16 vCPUs (AMD EPYC), summing to 3.1 min.", "r²SCAN+rVV10 single point, 8 runs: from 16 s (12 atoms, 104 k-points, cell with vacuum) to 77 s (48 atoms, 35 k-points, cell with vacuum) on 16 vCPUs, summing to 5.7 min.", "Together these used 3.0 vCPU-hours.", "These runs were for 4 cuts of its faces together."]}}